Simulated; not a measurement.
{"step": "CF3C(O)CO* → CF3CO* + CO*", "face": "Ir(100)", "about": "Part of a network of reactions for the thermal atomic layer deposition of Ir on itself. The slab was cut from the crystal at rev-vdW-DF2's lattice (a = 3.859 Å), and is 7.7 Å thick, with its lowest 60% of atoms held. In rev-vdW-DF2 its surface energy is 22% above that of the lowest face that was tried, (111). In rev-vdW-DF2's tests of this slab with Cl, CO and an adatom, a finer k-mesh than the energies' moved an energy of adsorption by up to 0.009 eV (0.5%), a wider cell (where the site was the same) by 0.02 eV (0.9%), and more held layers by 0.06 eV (3.3%), where the percentages are of those energies' mean size. This face is as it was cut. A real clean Ir(100) takes on a denser, nearly hexagonal top layer, which many adsorbates undo, and which wasn't calculated.", "method": "Plane-wave PAW DFT in our DFT code. rev-vdW-DF2 made the structures and vibrations, from starts that learned potentials proposed, and r²SCAN+rVV10, optB88-vdW and RPBE are single points on those structures. optB88-vdW is close kin to rev-vdW-DF2, so their agreement shows little, and RPBE has no dispersion, so it binds large fragments too weakly. A star marks what is adsorbed. Each fragment is alone in its cell on a clean face, where a film that grows is crowded and rough. Energies are electronic, with no zero-point energy unless they say so. The slab is Ir80, with its lowest 48 atoms held, in a cell of 1.19 nm² by 25 Å, with a dipole correction. Its k-mesh is 2×2 shifted for structures and 3×3 shifted for energies, which are extrapolated from a Gaussian smearing of 0.2 eV. Each energy had a search for lower electronic states. rev-vdW-DF2's also tested for a magnet, and the other methods have spin only where it found one. Wavenumbers are with the slab held still, so by the reduced mass the stretch of a bond to one of its atoms is too low, by up to about half where that atom is much the lighter. Reactants and products are each at their lowest found, and apart, from runs that aren't among those timed here. Atoms count as bonded within 1.22 times the sum of their covalent radii plus 0.1 Å, and hollows of different stacking aren't told apart.", "search": "The learned potential PET-MAD began 18 scans and 40 guesses with the bonds half made, and refined the lowest, which it also tried at 24 other places. Another learned potential climbed from 32 copies of the lowest tops. DFT tried 3 of the lowest paths, and a lower one may exist. Moves between sites and conformers are taken to be faster than the step. One calculator jumped between all these structures, which is the likely cause of any warning on its trajectory's energy.", "known_errors": ["Against 15 barriers of small molecules on Ru, Rh, Ir and NiAl, derived from measurements (three are those of functionals that match molecular beams, one of them RPBE), the mean absolute error was 0.41 eV (46% of the mean size) in rev-vdW-DF2, 0.50 (55%) in r²SCAN+rVV10, 0.35 (39%) in optB88-vdW and 0.16 (18%) in RPBE. On average rev-vdW-DF2 put the 7 from the gas 0.56 eV (77%) too low, the 5 splittings on the surface 0.29 eV (31%) too low and the 3 recombinations 0.28 eV (22%) too high. In rev-vdW-DF2, 29 differences between them of over 0.2 eV (0.87 on average) were 58% off, and 86% had the right sign. So rev-vdW-DF2 missed our pass mark (0.2 eV and 25%, with differences under 50% off and 85% right in sign). RPBE met it. Trends between faces are barely tested. No measured case had a halogen, a precursor or a large ligand, or was on Mo or a silicide.", "A random 162 steps were searched again on PET-MAD alone, about three times as hard and from another seed. In rev-vdW-DF2 its top was over 0.1 eV lower (about 14% of a typical barrier) in 24, and that much higher in 11. Only 10 of the lower ones were converged saddles that lead to the products, and those were at most 0.5 eV lower.", "As a test of the program alone, VASP made r²SCAN+rVV10 single points on the same structures for 1099 steps of smaller fragments without spin. Its barriers differed from our DFT code's by a mean 0.004 eV (0.6% of their mean size), and by at most 0.03."], "outcome": "The top is a saddle that was converged on DFT's forces, with a negative curvature along its mode. DFT relaxations from its two sides gave the structures before and after it. Those could stop at 0.05 eV/Å, so either may be a shelf and no true minimum.", "top_above_the_reactants_eV": {"rev-vdW-DF2": 0.14, "r²SCAN+rVV10": 0.19, "optB88-vdW": 0.12, "RPBE": 0.02, "range": "0.17 eV, 145% of their mean size (0.07 eV without RPBE)"}, "reaction_energy_eV": {"rev-vdW-DF2": -1.57, "r²SCAN+rVV10": -1.72, "optB88-vdW": -1.57, "RPBE": -1.71, "range": "0.15 eV, 9% of their mean size (0.15 eV without RPBE)", "signs": "agree"}, "rates": {"about": "By transition-state theory, at kT/h over the highest in free energy of the top and the two sides, with no tunnelling, diffusion or count of equivalent paths. Where two fragments meet, a constant is per site, and is to be multiplied by both coverages. The adsorbate's atoms vibrate harmonically on a rigid slab, with imaginary modes and those under 50 cm⁻¹ raised to that, which understates the entropy of what is loosely bound.", "°C": [200, 300, 400], "forward": {"rev-vdW-DF2_zero_point_change_to_the_top_eV": -0.05, "rev-vdW-DF2_prefactor_over_the_top_at_300_°C_per_s": "1.4e+13", "log10_rate_constant_per_s": {"rev-vdW-DF2": [12.2, 12.4, 12.6], "r²SCAN+rVV10": [11.6, 11.9, 12.2], "optB88-vdW": [12.4, 12.6, 12.7], "RPBE": [13.0, 13.1, 13.1], "range": [1.4, 1.2, 0.9], "range_without_RPBE": [0.8, 0.7, 0.5]}}, "backward": {"rev-vdW-DF2_zero_point_change_to_the_top_eV": -0.02, "rev-vdW-DF2_prefactor_over_the_top_at_300_°C_per_s": "2.2e+12", "log10_rate_constant_per_s": {"rev-vdW-DF2": [-5.6, -2.5, -0.2], "r²SCAN+rVV10": [-7.7, -4.2, -1.7], "optB88-vdW": [-5.4, -2.3, -0.1], "RPBE": [-6.3, -3.0, -0.7], "range": [2.3, 1.9, 1.6], "range_without_RPBE": [2.3, 1.9, 1.6]}}}, "in_rev-vdW-DF2": {"apart": {"CF3C(O)CO*": "C to 1 Ir (×2); O to 2 Ir", "CO*": "C to 1 Ir", "CF3CO*": "O to 2 Ir; C to 2 Ir"}, "along_the_path": {"before": {"eV_against_the_top_on_the_structures_mesh": -0.07, "parting_C2–C3_Å": 1.59, "bonded": "C to 1 Ir (×2); O to 1 Ir"}, "top": {"eV_against_the_top_on_the_structures_mesh": 0.0, "parting_C2–C3_Å": 1.83, "bonded": "C to 1 Ir (×2); O to 1 Ir"}, "after": {"eV_against_the_top_on_the_structures_mesh": -1.37, "parting_C2–C3_Å": 3.35, "bonded": "C to 1 Ir (×2); O to 1 Ir"}}, "at_the_top": {"bonds_to_the_slab_Å": {"C2–Ir(s)": [2.0], "C3–Ir(s)": [2.07], "O4–Ir(s)": [2.03]}, "own_bonds_Å": {"O1–C2": 1.18, "C2–C3": 1.83, "C3–O4": 1.32, "C3–C5": 1.54, "C5–F6": 1.36, "C5–F7": 1.34, "C5–F8": 1.35}, "bader_charge_e": -0.63, "bader_charges_e": {"O1": -1.03, "C2": 0.9, "C3": 0.55, "O4": -0.95, "C5": 1.78, "F6": -0.62, "F7": -0.61, "F8": -0.63}, "work_function_eV": {"clean": 5.81, "with_it": 6.21}, "d_band_centre_of_the_bonded_atoms_when_clean_eV": -2.02, "largest_move_of_a_slab_atom_Å": 0.09, "wavenumbers_cm-1": "459i 37 65 69 82 122 177 236 248 274 347 390 456 491 508 575 622 705 871 1071 1118 1142 1171 1780", "structure_Å": "O1 0.00 0.00 3.04; C2 -0.50 0.06 1.97; C3 -2.29 0.46 1.94; O4 -2.43 1.77 1.98; C5 -2.91 -0.23 3.17; F6 -4.27 -0.13 3.12; F7 -2.52 0.35 4.32; F8 -2.59 -1.54 3.22; Ir(s) 0.07 -0.25 0.08; Ir(s) -2.69 -0.28 0.05; Ir(s) -2.65 2.48 0.09"}}, "run_times": ["a search for a fragment's poses with the learned potential PET-MAD (88 atoms): 949 s on 16 vCPUs (AMD EPYC).", "a search for a step's saddles with the learned potential PET-MAD (88 atoms): 2,078 s on 16 vCPUs (Intel Xeon).", "rev-vdW-DF2 search for a saddle and its ends in our DFT code, with the learned potential PET-MAD choosing the steps, 2 runs (88 atoms): 565 to 633 s each on 16 vCPUs (AMD EPYC, Intel Xeon).", "rev-vdW-DF2 relaxation of a slab in our DFT code (80 atoms): 58 s on 16 vCPUs (Intel Xeon).", "rev-vdW-DF2 single point on a slab in our DFT code, with a search for lower electronic states, 3 runs (80 to 88 atoms): 29 to 641 s each on 16 vCPUs (AMD EPYC).", "r²SCAN+rVV10 single point on a slab in our DFT code, with a search for lower electronic states, 2 runs (80 to 88 atoms): 193 to 207 s each on 16 vCPUs (AMD EPYC).", "optB88-vdW single point on a slab in our DFT code, with a search for lower electronic states, 2 runs (80 to 88 atoms): 49 to 62 s each on 16 vCPUs (AMD EPYC).", "RPBE single point on a slab in our DFT code, with a search for lower electronic states, 2 runs (80 to 88 atoms): 56 to 68 s each on 16 vCPUs (AMD EPYC).", "searches for saddles and their ends with a learned potential, and not DFT (88 atoms): 18 s on one shared H100.", "rev-vdW-DF2 force constants of an adsorbate by finite differences in our DFT code, 2 runs (88 atoms): 575 to 987 s each on 16 vCPUs (AMD EPYC, Intel Xeon)."]}